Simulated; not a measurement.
{"material": "amorphous Ti₇₀Nb₃₀ oxide", "nominal_atomic_percent": {"Nb": 9.52, "O": 68.25, "Ti": 22.22}, "how_its_cells_were_made": "The learned potential PET-MAD-S 1.6 cooled 6 melts of about 104 atoms (starting temperature 3400 to 3700 K) at 74 to 82 K/ps, with its pressure corrected to DFT's, to 45% of their starting temperature, and then to 300 K in a few ps. VASP, in r²SCAN+rVV10 without spin, then relaxed each glass's atoms and volume at 0 K. Springs kept the hot anions from pairing. So fast a quench leaves more disorder than a real glass has, and the composition may really crystallise or unmix.", "cells": 6, "density": {"method": "The volume that VASP's r²SCAN+rVV10 gave after the learned potential's quench.", "known_error": "It was 4% from the measured density (root mean square) in 45 oxide glasses and dense films.", "g_per_cm3": 4.05}, "thermal_conductivity": {"method": "Calculated by the harmonic theory of Allen and Feldman, in r²SCAN+rVV10 without spin, by our plane-wave PAW DFT code. That relaxed each cell's atoms again at its volume, to 0.003 eV/Å, and found its force constants by perturbation theory, at 500 eV and Γ. They were interpolated to 4×4×4 wavevectors, with the long-ranged forces of the Born charges. A mode's diffusivity sums its couplings to the others by the heat flux, and we gave that sum's delta function a Gaussian's standard deviation of 1.1 to 1.2 meV, which is four spacings of the lower half of the modes. The modes have Bose–Einstein statistics, and the structure is frozen at every temperature. Anharmonicity, the long free paths of sound waves, any electrons' heat and a film's interfaces are left out.", "known_error": "It usually reads low, and it failed its check on films. For about 55 bulk oxide glasses at room temperature, it gave a median 0.8 of the measured value, and 0.65 to 1.1 for eight in ten. About a quarter of those were measured as diffusivities, which we multiplied by our own heat capacities. For 19 oxide and nitride films the median was 0.8 too, but that range was 0.5 to 1.6, and it predicted the changes between one laboratory's films no better than assuming none. In–Zn and In–Ga–Zn oxides read 0.45 to 0.75, and no oxide of Hf or Zr could be checked. Other temperatures are nearly unchecked, and the cold values can be much lower still, as Si₃N₄'s was at 100 K.", "numerical_tests": "In tests on three to fourteen oxide cells each, other k-points, a higher cutoff or HSE06 moved the value at 300 K by under 2%. Twice the atoms moved Al₂O₃'s by 2%, and SiO₂'s by −1 ± 8%. VASP's force constants, with our own sum, agreed within 3% in two cells.", "at_300_k_w_per_m_k": 0.984, "its_standard_error_over_the_cells": 0.02, "by_cell_at_300_k_w_per_m_k": {"1": 0.951, "2": 0.931, "3": 1.02, "4": 0.965, "5": 0.992, "6": 1.04}, "thermal_diffusivity_at_300_k_mm2_per_s": 0.407, "by_temperature_w_per_m_k": {"100 K": 0.46, "150 K": 0.659, "200 K": 0.804, "250 K": 0.908, "300 K": 0.984, "400 K": 1.08, "500 K": 1.14, "600 K": 1.17}}, "minimum_thermal_conductivity": {"method": "Cahill and Pohl's formula, for comparison, with the speeds of sound from Voigt's averages of VASP's r²SCAN+rVV10 elastic constants. For those a learned potential proposed how the ions follow a strain.", "known_error": "For about 75 oxides and nitrides, the value at 300 K was a median 1.0 times the measured one, and 0.7 to 1.6 for eight in ten. Such cells' Young's moduli average about a fifth under the measured ones, so the speeds are probably a tenth low.", "longitudinal_and_transverse_speeds_km_per_s": [5.76, 3.08], "at_300_k_w_per_m_k": 1.1, "at_high_temperature_w_per_m_k": 1.2}, "thermodynamics": {"method": "Our harmonic sums over the same r²SCAN+rVV10 modes of our DFT code, at constant volume.", "known_error": "They weren't checked against measurements. They leave out anharmonicity, expansion, the glass transition and the configurational entropy.", "heat_capacity_j_per_g_k": {"100 K": 0.224, "150 K": 0.356, "200 K": 0.46, "250 K": 0.539, "300 K": 0.597, "400 K": 0.674, "500 K": 0.718, "600 K": 0.746}, "vibrational_entropy_at_300_k_j_per_k_and_mole_of_atoms": 17.8, "zero_point_energy_mev_per_atom": 73.9}, "vibrations": {"method": "Our sums over the same harmonic r²SCAN+rVV10 modes and Allen–Feldman diffusivities of our DFT code, with the cells pooled. A participation ratio is 1 where all atoms share a mode's energy equally.", "known_error": "They weren't checked against measurements. In four cells of various glasses, VASP's wavenumbers agreed within about 5 cm⁻¹ (root mean square). So small a cell describes the lowest band poorly, and overstates a localised mode's participation ratio.", "columns": ["per cent of the modes", "their mean diffusivity in mm²/s", "per cent of the conductivity at 300 K", "their mean participation ratio at Γ", "per cent of the infrared intensity at Γ, by the Born charges of every cell"], "by_wavenumber_per_cm": {"0 to 50": [1.1, 1.171, 4.4, 0.23, 0.0], "50 to 100": [5.1, 0.66, 11.2, 0.35, 0.6], "100 to 150": [7.5, 0.538, 13.2, 0.39, 1.7], "150 to 200": [8.6, 0.455, 12.4, 0.45, 2.9], "200 to 250": [9.1, 0.421, 11.7, 0.45, 4.9], "250 to 300": [8.9, 0.396, 10.3, 0.47, 8.6], "300 to 350": [7.9, 0.362, 7.9, 0.46, 8.7], "350 to 400": [7.2, 0.326, 6.1, 0.43, 8.5], "400 to 450": [6.9, 0.301, 5.0, 0.4, 9.3], "450 to 500": [6.6, 0.296, 4.3, 0.38, 10.8], "500 to 550": [6.2, 0.284, 3.6, 0.37, 11.0], "550 to 600": [5.4, 0.273, 2.7, 0.34, 10.2], "600 to 650": [4.9, 0.271, 2.2, 0.31, 8.0], "650 to 700": [3.2, 0.217, 1.1, 0.26, 5.2], "700 to 750": [1.8, 0.262, 0.6, 0.25, 2.5], "750 to 800": [2.4, 0.367, 1.0, 0.28, 2.1], "800 to 850": [2.5, 0.361, 1.0, 0.25, 1.7], "850 to 900": [2.3, 0.343, 0.7, 0.19, 1.6], "900 to 950": [1.7, 0.289, 0.4, 0.14, 1.3], "950 to 1000": [0.6, 0.242, 0.1, 0.09, 0.3]}}, "dielectric_response": {"method": "Perturbation theory in r²SCAN+rVV10 by our DFT code, on a shifted 2×2×2 mesh, with the ions' part from the harmonic modes at Γ. One soft mode can dominate that part in a cell, so these are medians over every cell.", "known_error": "These weren't themselves checked against measurements. In 356 oxide cells both constants were a median 2% above those of a method in VASP, whose static constant erred by about 25% against measured oxides. That one was 1.6 to 1.8 times too high for five of nine films with much La or Zr, and only 0.4 to 0.6 of the four highest measured constants, those of Nb₂O₅, SrTa₂O₆, LaLuO₃ and a bismuth borate.", "electronic_dielectric_constant": 5.15, "static_dielectric_constant": 27.3, "mean_born_charges_e": {"Nb": 6.39, "O": -2.61, "Ti": 5.34}}, "run_times": ["r²SCAN+rVV10 relaxation, perturbation theory with a field and Allen–Feldman sums in our DFT code, 6 runs (101 to 104 atoms): 497 to 704 s each on 16 vCPUs (AMD EPYC)."]}